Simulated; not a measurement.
{"material": "amorphous SiO₂/largely crystalline HfO₂ with an oxide layer of 50% Ce and 50% In", "family": "dipole layers between amorphous silica and largely crystalline hafnia", "design": {"dopant": "Ce", "codopant": "In", "share": 50}, "added_cations_1e14_per_cm2": {"Ce": 3.63, "In": 3.63}, "method": "Learned potentials made this structure. NEP89 quenched the two films, and PET-MAD relaxed them, and then, with every mass set to 25 u, melted the middle of the stack at 5000 K, held it at 3200 K for 4.5 ps, cooled it to 1400 K in 9 ps and then to 100 K, and relaxed it. r²SCAN at 500 eV (PAW, Γ point, dipole correction) then relaxed it for up to 12 steps, towards 0.12 eV/Å. Atoms tagged 0 stayed where the potentials put them, and those tagged 2 moved as one body. The undoped stacks' and crystalline oxides' values were calculated beforehand in the DFT code, with the same PAW files. A threshold shift is the vacuum step of a blank, which is the same stack with a layer of HfO₂, less this stack's.", "check_against_measurements": "This method missed its check: for six elements, differences between mean shifts were 0.32 V off, where 0.25 was allowed and predicting no change gives 0.44. That supports a large change's direction, and not its size. The other quantities are unchecked. No measured shift was compared for Ce. No measured shift was compared for In.", "limits": "There is no silicon channel, gate metal or fixed charge, and the layer was put at the interface by hand. The potentials have no explicit long-range electrostatics. PET-MAD's energies favour large dipoles more than r²SCAN's do, so it probably exaggerates differences between layers. The slab's free faces can set its gap. The melt's height is fixed by an assumed volume for each oxide, which the added thickness mostly repeats.", "note": "This is one small glass. Its step scatters from glass to glass by 0.6 to 1.2 V, depending on the layer, so only the mean of many is a prediction. A state's shares are as the DFT code divides it among the atoms, and another division would give other shares.", "zero_of_the_shifts": "The blank only adds HfO₂ to HfO₂, which should shift nothing, yet its vacuum step lies 0.26 ± 0.05 V from that of the stack with no layer, for an unknown cause. So the zero of these shifts is unsure by about that much, and those from the blank were mostly more negative than the measured ones.", "threshold_shift_of_all_cells_V": {"mean": -0.339, "standard_error": 0.061, "cells": 121, "mean_from_the_stack_with_no_layer": -0.083}, "r2SCAN": {"vacuum_step_hafnia_less_silica_eV": -1.151, "slab_gap_eV": 1.344, "highest_filled_state_shares": {"O": 0.94, "Si": 0.0, "Hf": 0.04, "In": 0.0, "Ce": 0.01}, "lowest_empty_state_shares": {"O": 0.04, "Si": 0.0, "Hf": 0.0, "In": 0.0, "Ce": 0.96}, "threshold_shift_V": -0.852, "largest_force_left_eV_per_angstrom": 0.099, "dopants": {"Ce": {"effective_coordination_number": 5.08, "oxygen_bond_angstrom": 2.237, "share_of_its_oxygens_on_Si": 0.64, "share_of_its_oxygens_on_Hf": 0.41}, "In": {"effective_coordination_number": 4.54, "oxygen_bond_angstrom": 2.119, "share_of_its_oxygens_on_Si": 0.67, "share_of_its_oxygens_on_Hf": 0.39}}, "Si_O_Si_bridges": 39, "oxygens_on_one_Si": 19, "O_O_bonds": 0}, "structure_from_the_learned_potentials": {"cell_angstrom": [10.5, 10.5, 30.0], "elements": "O O Si O Si Si Si O O O O Si O O O O O O O Si O Si O Si O Si Si O O Si O Si O O O O O Si O O Si O Si Si O O Si O O O O Si Si O O O Si O Si O O O O O O O O Si O Si Si O Hf O O Hf O Hf O O Hf O Hf O O O O O Hf Hf O O Hf O O O O Hf O O Hf O O O O O O O Hf Hf O O O O Hf O Hf O Hf Hf O O Hf Hf Hf O O Hf O O Hf O Hf O O O O Hf O Hf O O O O In In O O O O Ce O In Ce In O O O Ce O O O Ce O O O", "tags": "0111000110110110100101010110110110111100010001011111101100011000100111012211111112222121122112112121121111221221212222211222112122222111221121211111111111111111111111", "positions_angstrom": [[1.367, 3.552, 9.27], [0.576, 6.861, 10.902], [6.908, 4.788, 9.794], [6.758, 1.63, 12.286], [2.68, 0.043, 7.474], [1.785, 3.06, 7.773], [7.221, 2.867, 6.158], [2.282, 7.045, 13.105], [8.74, 8.069, 10.45], [1.906, 1.447, 7.706], [6.436, 8.87, 11.525], [3.518, 8.013, 12.389], [5.672, 4.278, 8.861], [3.167, 1.013, 15.615], [1.308, 5.328, 15.297], [3.459, 10.0, 8.82], [8.425, 1.788, 17.409], [0.466, 3.497, 6.848], [2.461, 7.602, 8.8], [10.329, 5.97, 15.021], [6.526, 1.433, 5.757], [2.715, 8.136, 17.473], [8.234, 2.994, 7.51], [7.758, 9.374, 10.736], [9.153, 5.465, 6.78], [3.899, 1.943, 14.497], [7.772, 2.925, 11.994], [6.089, 9.77, 6.991], [8.151, 1.175, 14.454], [6.313, 8.474, 13.099], [8.081, 5.749, 9.099], [10.29, 8.312, 10.719], [1.285, 3.483, 11.968], [5.876, 3.805, 6.371], [8.953, 5.182, 15.246], [8.675, 10.293, 11.658], [6.095, 5.516, 11.011], [2.267, 3.435, 10.657], [10.291, 7.312, 8.094], [7.688, 7.738, 7.569], [4.943, 3.433, 7.682], [9.338, 2.518, 11.962], [8.811, 6.591, 7.901], [9.366, 3.856, 6.628], [3.839, 0.305, 6.327], [3.545, 8.968, 10.946], [5.399, 0.698, 6.723], [3.561, 4.348, 10.974], [3.601, 3.398, 15.173], [3.922, 6.8, 11.298], [10.382, 3.0, 14.391], [0.785, 7.093, 12.513], [4.604, 5.392, 11.676], [5.242, 8.067, 8.781], [7.545, 3.485, 10.493], [1.556, 9.251, 17.271], [3.756, 8.474, 9.352], [8.5, 3.417, 5.239], [6.584, 8.789, 8.158], [2.895, 1.962, 10.359], [0.246, 8.713, 12.289], [1.533, 9.385, 7.178], [3.312, 3.668, 7.471], [7.314, 9.8, 9.207], [7.386, 7.426, 13.618], [0.505, 9.265, 9.571], [5.182, 1.82, 7.914], [0.172, 2.653, 12.864], [7.565, 3.913, 13.225], [6.681, 1.009, 13.791], [1.046, 8.33, 8.357], [0.7, 1.066, 12.81], [8.438, 9.635, 23.227], [4.94, 0.57, 24.754], [9.943, 9.933, 18.964], [10.034, 8.83, 17.069], [6.415, 1.056, 19.945], [6.289, 5.376, 17.57], [0.125, 9.878, 15.199], [4.922, 9.093, 21.007], [8.185, 0.369, 18.84], [10.186, 5.503, 22.945], [1.434, 4.384, 23.231], [3.188, 0.247, 22.942], [3.186, 5.494, 22.936], [1.457, 9.398, 21.131], [10.188, 0.252, 22.934], [8.355, 9.516, 21.058], [1.964, 5.457, 19.369], [6.688, 6.97, 24.327], [1.436, 0.569, 24.755], [2.166, 6.648, 17.734], [4.985, 10.289, 19.213], [1.433, 3.011, 24.705], [5.334, 0.12, 17.286], [3.524, 1.652, 12.98], [4.933, 3.012, 24.709], [8.882, 5.723, 19.384], [3.186, 2.968, 22.749], [8.248, 9.666, 16.9], [6.714, 2.976, 20.473], [8.435, 5.823, 24.761], [10.207, 7.319, 15.853], [6.772, 6.387, 19.345], [1.621, 4.252, 21.159], [8.738, 1.896, 20.099], [10.186, 8.226, 22.748], [6.687, 8.224, 22.744], [6.941, 8.005, 20.634], [10.188, 6.973, 24.333], [4.937, 5.821, 24.75], [9.708, 7.43, 18.626], [10.188, 2.976, 22.747], [8.352, 4.26, 20.989], [3.188, 6.968, 24.324], [3.187, 8.22, 22.74], [10.189, 1.719, 24.329], [6.689, 0.251, 22.937], [6.688, 1.717, 24.332], [3.01, 2.711, 20.644], [1.279, 1.738, 20.605], [8.438, 0.569, 24.755], [1.437, 9.634, 23.226], [3.188, 1.717, 24.333], [10.297, 2.984, 20.626], [0.017, 4.509, 19.251], [8.437, 8.264, 24.701], [2.993, 8.033, 20.703], [4.936, 8.262, 24.698], [8.439, 3.011, 24.703], [4.937, 4.379, 23.23], [6.688, 5.499, 22.939], [8.438, 4.386, 23.233], [2.825, 3.661, 18.841], [1.16, 7.044, 20.392], [8.685, 7.038, 20.958], [1.439, 8.263, 24.699], [4.938, 9.633, 23.226], [2.838, 9.421, 13.179], [10.176, 8.514, 20.48], [1.439, 5.822, 24.756], [5.91, 3.495, 18.632], [6.682, 2.972, 22.752], [4.816, 7.944, 13.378], [2.2, 9.769, 15.188], [6.35, 8.967, 16.576], [6.764, 9.151, 18.969], [3.58, 8.702, 18.764], [4.28, 4.994, 17.073], [8.185, 4.761, 17.809], [2.454, 0.425, 11.606], [6.545, 4.19, 15.864], [6.881, 5.537, 14.234], [4.269, 2.729, 17.418], [9.594, 10.392, 13.527], [3.808, 1.375, 19.316], [10.288, 6.266, 13.4], [4.925, 3.639, 21.127], [3.372, 5.644, 15.257], [6.201, 6.969, 16.291], [3.598, 6.253, 20.196], [5.526, 1.717, 14.675], [8.566, 3.11, 15.862], [3.444, 8.122, 16.006], [6.426, 9.877, 13.958], [4.791, 5.231, 13.3]]}, "structure_after_r2SCAN": {"cell_angstrom": [10.5, 10.5, 30.0], "elements": "O O Si O Si Si Si O O O O Si O O O O O O O Si O Si O Si O Si Si O O Si O Si O O O O O Si O O Si O Si Si O O Si O O O O Si Si O O O Si O Si O O O O O O O O Si O Si Si O Hf O O Hf O Hf O O Hf O Hf O O O O O Hf Hf O O Hf O O O O Hf O O Hf O O O O O O O Hf Hf O O O O Hf O Hf O Hf Hf O O Hf Hf Hf O O Hf O O Hf O Hf O O O O Hf O Hf O O O O In In O O O O Ce O In Ce In O O O Ce O O O Ce O O O", "tags": "0111000110110110100101010110110110111100010001011111101100011000100111012211111112222121122112112121121111221221212222211222112122222111221121211111111111111111111111", "positions_angstrom": [[1.367, 3.552, 9.27], [0.643, 6.876, 10.798], [6.941, 4.753, 9.77], [6.905, 1.505, 12.197], [2.68, 0.043, 7.474], [1.785, 3.06, 7.773], [7.221, 2.867, 6.158], [2.347, 7.01, 13.037], [8.752, 7.991, 10.391], [1.906, 1.447, 7.706], [6.502, 8.907, 11.493], [3.575, 7.987, 12.353], [5.672, 4.278, 8.861], [3.359, 0.919, 15.492], [1.439, 5.111, 15.198], [3.459, 10.0, 8.82], [8.588, 1.576, 17.301], [0.466, 3.497, 6.848], [2.461, 7.602, 8.8], [10.5, 5.795, 14.83], [6.526, 1.433, 5.757], [2.965, 7.964, 17.284], [8.234, 2.994, 7.51], [7.833, 9.337, 10.683], [9.153, 5.465, 6.78], [4.06, 1.874, 14.381], [7.861, 2.851, 11.898], [6.089, 9.77, 6.991], [8.307, 1.084, 14.359], [6.4, 8.416, 13.031], [8.081, 5.749, 9.099], [10.284, 8.31, 10.728], [1.406, 3.389, 11.917], [5.876, 3.805, 6.371], [9.08, 5.145, 15.174], [8.887, 10.186, 11.537], [6.169, 5.477, 11.008], [2.349, 3.421, 10.596], [10.291, 7.312, 8.094], [7.688, 7.738, 7.569], [4.943, 3.433, 7.682], [9.434, 2.478, 11.83], [8.811, 6.591, 7.901], [9.366, 3.856, 6.628], [3.839, 0.305, 6.327], [3.579, 8.946, 10.926], [5.399, 0.698, 6.723], [3.619, 4.349, 10.933], [3.769, 3.302, 15.088], [4.006, 6.783, 11.261], [10.478, 2.92, 14.272], [0.858, 6.969, 12.415], [4.674, 5.372, 11.651], [5.242, 8.067, 8.781], [7.572, 3.419, 10.412], [1.784, 9.053, 17.122], [3.756, 8.474, 9.352], [8.5, 3.417, 5.239], [6.584, 8.789, 8.158], [3.014, 1.976, 10.237], [0.218, 8.554, 12.342], [1.533, 9.385, 7.178], [3.312, 3.668, 7.471], [7.314, 9.8, 9.207], [7.483, 7.357, 13.494], [0.505, 9.265, 9.571], [5.182, 1.82, 7.914], [0.254, 2.567, 12.75], [7.637, 3.828, 13.128], [6.838, 0.918, 13.716], [1.046, 8.33, 8.357], [0.787, 0.986, 12.685], [8.739, 9.387, 22.995], [5.241, 0.322, 24.522], [10.191, 9.697, 18.727], [10.244, 8.644, 16.845], [6.664, 0.841, 19.744], [6.501, 5.188, 17.455], [0.307, 9.91, 15.166], [5.206, 8.851, 20.793], [8.424, 0.134, 18.679], [10.486, 5.255, 22.714], [1.734, 4.136, 22.999], [3.489, -0.001, 22.711], [3.487, 5.246, 22.704], [1.752, 9.144, 20.892], [10.489, 0.004, 22.703], [8.641, 9.295, 20.815], [2.232, 5.217, 19.102], [6.989, 6.722, 24.096], [1.737, 0.321, 24.524], [2.447, 6.445, 17.45], [5.236, 10.06, 19.024], [1.734, 2.763, 24.473], [5.546, -0.072, 17.098], [3.682, 1.653, 12.859], [5.234, 2.764, 24.477], [9.18, 5.497, 19.173], [3.486, 2.72, 22.517], [8.442, 9.421, 16.679], [7.017, 2.741, 20.29], [8.736, 5.574, 24.53], [10.537, 7.269, 15.451], [7.042, 6.188, 19.169], [1.907, 4.034, 20.911], [9.013, 1.641, 19.949], [10.487, 7.978, 22.516], [6.988, 7.976, 22.512], [7.228, 7.799, 20.422], [10.488, 6.725, 24.101], [5.238, 5.573, 24.518], [9.999, 7.172, 18.337], [10.489, 2.728, 22.516], [8.656, 4.037, 20.766], [3.489, 6.719, 24.092], [3.488, 7.972, 22.508], [10.489, 1.471, 24.097], [6.99, 0.003, 22.705], [6.989, 1.469, 24.101], [3.297, 2.495, 20.425], [1.575, 1.517, 20.364], [8.739, 0.321, 24.523], [1.738, 9.386, 22.994], [3.488, 1.469, 24.101], [10.586, 2.742, 20.402], [0.294, 4.26, 18.995], [8.737, 8.016, 24.469], [3.273, 7.765, 20.492], [5.237, 8.014, 24.466], [8.74, 2.763, 24.471], [5.237, 4.131, 22.998], [6.989, 5.251, 22.707], [8.738, 4.138, 23.001], [3.09, 3.416, 18.602], [1.437, 6.804, 20.114], [8.993, 6.83, 20.713], [1.74, 8.015, 24.467], [5.239, 9.385, 22.995], [2.883, 9.401, 13.098], [10.472, 8.289, 20.233], [1.74, 5.574, 24.525], [6.173, 3.289, 18.449], [6.983, 2.724, 22.52], [4.891, 7.946, 13.318], [2.369, 9.682, 15.099], [6.533, 8.781, 16.323], [6.995, 8.935, 18.755], [3.833, 8.481, 18.577], [4.514, 4.837, 16.977], [8.401, 4.517, 17.657], [2.591, 0.449, 11.51], [6.714, 3.99, 15.75], [7.052, 5.462, 14.191], [4.573, 2.504, 17.234], [9.74, 10.274, 13.477], [4.107, 1.176, 19.106], [10.469, 5.925, 13.186], [5.221, 3.432, 20.907], [3.503, 5.518, 15.221], [6.416, 6.745, 16.104], [3.863, 5.994, 19.932], [5.679, 1.64, 14.575], [8.74, 2.982, 15.786], [3.727, 8.025, 15.844], [6.568, 9.789, 13.939], [4.861, 5.204, 13.27]]}, "run_times": ["melt and quench of 2 cells with the learned potential PET-MAD, 64 runs (166 atoms): 2,064 to 6,425 s each on 4 vCPUs (AMD EPYC, Intel Xeon).", "r²SCAN relaxation, 127 runs (166 atoms): 439 to 4,465 s each on 16 vCPUs (AMD EPYC, Intel Xeon).", "HSE06 single point, 4 runs (166 atoms): 802 to 1,595 s each on 16 vCPUs (AMD EPYC, Intel Xeon).", "r²SCAN relaxation, with no result as it passed its time limit: 21,604 s on 16 vCPUs (AMD EPYC)."]}